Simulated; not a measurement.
{"formula": "Y2Mo3O12", "space_group": "Pba2", "property": "point defect", "of": {"defect": "Y on Mo's site", "site": ["Mo", "4c", 0.205, 0.5119, 0.0936]}, "method": {"name": "r²SCAN supercell at one k-point, searched from several starting structures in PBEsol, corrected for its size, and set against HSE06's band edges", "program": "VASP 6.6.1, with our DFT code for the band edges and the permittivity, and pydefect 0.10.1 for the correction"}, "notes": ["This Y has no valence electron left to give once the defect's charge is −3, so at +1 the further holes are on the host's atoms. Only the nearest neighbours are listed, so longer bonds may be left out.", "The remaining notes are on the crystal's structure and ground state.", "A real form can lie above another if it is made at high pressure or temperature. DFT can also misrank two forms, as r²SCAN puts rutile above anatase, and hcp Co above bcc.", "In a wide-gap oxide of Ti, V, Nb, Ta, Mo or W, the gap in r²SCAN is typically 0 to 15% below the measured edge of absorption, by our tests."], "caution": "Some of these results are doubtful; see the notes after them.", "structure": {"cell": {"a": 10.319, "b": 10.353, "c": 10.601}, "sites": [["Y", "4c", 0.0067, 0.1876, 0], ["Y", "4c", 0.1878, 0.5038, 0.4744], ["Mo", "4c", 0.0026, 0.7937, 0.38], ["Mo", "4c", 0.205, 0.5119, 0.0936], ["Mo", "4c", 0.2422, 0.7563, 0.7368], ["O", "4c", 0.0065, 0.3726, 0.4284], ["O", "4c", 0.0224, 0.1951, 0.2166], ["O", "4c", 0.1188, 0.1168, 0.4566], ["O", "4c", 0.1141, 0.3854, 0.0278], ["O", "4c", 0.122, 0.8291, 0.8306], ["O", "4c", 0.1279, 0.9945, 0.0476], ["O", "4c", 0.1446, 0.1807, 0.837], ["O", "4c", 0.1546, 0.665, 0.0419], ["O", "4c", 0.1589, 0.8475, 0.4185], ["O", "4c", 0.1695, 0.6421, 0.6363], ["O", "4c", 0.1823, 0.3746, 0.6427], ["O", "4c", 0.1921, 0.5105, 0.2583]], "relaxed_in": "r²SCAN", "starting_structure": "a measured one from the Crystallography Open Database"}, "values": {"stable_charges": null, "transition_levels": null, "formation_energy_with_fermi_level_at_valence_band_top_eV": null, "formation_energy_with_fermi_level_in_mid_gap_eV": null}, "ground_state": {"method": "r²SCAN", "program": "our DFT code", "energy_above_hull_meV_per_atom": 7, "magnetic_order": "none"}, "notes_on_the_results": {"notes": ["Charges from +3 to −3 were calculated, in a supercell of 68 atoms whose images lie 10.3 Å apart. There, at one mean-value k-point, away from Γ, VASP relaxed 27 defect structures with PBEsol, and then, with r²SCAN, the best at each charge that the defect held. A relaxation stops, often at its first step in the second functional, once it is predicted to gain under 4 meV more in the first or 8 meV in the second, and that gain is counted. One that runs out of steps may have up to 50 meV left. The size correction (after Kumagai and Oba) uses a static permittivity of 8.2 to 8.4 by axis. Of three sites it is on the one that is lowest at a charge of −3, by 0.04 and 1.83 eV in PBEsol. Its other charges were started only there, and on another site its levels may differ.", "The band edges are HSE06's, by our DFT code, 5.0 eV apart. Aligned by the mean electrostatic potential, HSE06's valence-band top lies 0.70 eV below r²SCAN's, and its conduction-band bottom 0.36 eV above r²SCAN's, whose gap is 3.97 eV with the supercell's settings. Unless it is said below, a deep level stays put while those edges move, so its depth changes by that edge's shift.", "The defect's levels aren't settled, since at a charge of −2 a run didn't finish or didn't settle, and at a charge of +3, +2, +1, 0 and −1 the whole cell rearranged. Started from the same rearrangement, the perfect supercell gains nothing that matters in PBEsol, so the rearrangement is the defect's own, and reaches too far for this cell.", "The study goes on without counting those runs of the defect, so none of the numbers below is settled. As the Fermi level rises through the gap, the defect's charge goes from +1 to −2, then −3. (+1/−2) isn't settled: it comes out 2.20 eV above the valence-band top and 2.84 eV below the conduction-band bottom, but would move towards the trapped hole's level by as much as that one is too deep, divided by its change of charge. The crossing (+1/−3) doesn't depend on that, and lies 2.56 eV above the valence-band top. (−2/−3) lies 3.64 eV above the valence-band top and 1.39 eV below the conduction-band bottom: its hole traps itself on a single O (one with 2 Y neighbours). That comes from the closed shell's own orbital, counted from the band edge, which avoids the self-interaction that spreads such a carrier. This level moves with that edge, so HSE06's shift is no part of its depth.", "At a charge of −3, it has 4 O at 2.08 to 2.22 Å, where Mo had 4 O at 1.75 to 1.80 Å, and 3 O atoms have moved 0.6 to 0.8 Å off their sites. At a charge of +1, it has 5 O at 2.06 to 2.46 Å, where Mo had 4 O at 1.75 to 1.80 Å (of which 1 O is now 2.53 Å away), and lies 1.1 Å off the site, and one O atom has moved 1.6 Å off its site, and two O have formed a bond of 1.30 Å. At a charge of −2 the defect has the trapped hole. 80% of its orbital is on one O. The O's 2 bonds to Y, of 2.01 to 2.12 Å, lengthen by between 0.13 and 0.19 Å. The O moves 0.21 Å relative to those neighbours.", "Formation energy, not settled: 6.33 eV with the Fermi level in mid-gap (4.77 eV at the valence-band top and −0.09 eV at the conduction-band bottom), under the conditions of growth that favour the defect most, with chemical potentials, counted from the elements at 0 K, of −8.44 eV for Y and −5.40 eV for Mo, in equilibrium with O₂ gas at 1000 K and 1 bar and solid Y₂MoO₆ from the Materials Project. Under the conditions that favour it least, it costs 2.11 eV more. Where the energy is below zero, the defect would form until it had moved the Fermi level.", "At a charge of −2 the defect can capture an electron from the conduction-band bottom, which frees 1.39 eV. Its luminescence isn't settled, since its levels aren't, so these numbers are only for information. The atoms then move, by 3.4 amu^½ Å in mass-weighted distance, and give 1.05 eV to phonons, so the emission peaks at 0.33 eV. Of that relaxation, 0.35 eV is the correction for the cell's size, mostly for the ions' polarisation beyond it. The motion and its forces are only those within the cell. By the forces that set off that motion, the phonons' mean energy is 48 meV, and so the Huang–Rhys factor is 22. That makes the band 0.53 eV wide at half its height in the cold, and 0.62 eV at 300 K. The two states' parabolas cross 0.03 eV up, which is the classical barrier to capture without light. Any error in HSE06's gap passes into these energies.", "At a charge of +3, +2, +1, 0 and −1 at least one starting structure didn't settle, or rearranged the whole cell, and is left out.", "These further numbers aren't settled. States at a charge of +3, +2, +1, 0 and −1 aren't counted, since the whole cell rearranged. If they are counted, then by r²SCAN's own states, at +3, +2, +1, 0, −1 and −3, without the trapped one, (+3/+2) lies 0.14 eV above the valence-band top, (+2/+1) lies 1.12 eV above the valence-band top, (+1/0) lies 1.92 eV above the valence-band top, (0/−3) lies 1.89 eV below the conduction-band bottom and the uncounted state at a charge of −1 misses being stable by 0.18 eV. The formation energy in mid-gap is then 5.59 eV, under the conditions of growth that favour the defect most.", "The remaining notes are on the crystal's structure and ground state.", "The crystal lies 7 meV per atom above another structure of this formula, one built by analogy with a form of Sm₂Mo₃O₁₂, in space group C2/c."], "on_the_method": {"known_error": "This sort of defect wasn't checked systematically, but donors' levels deeper than 0.1 eV were 0.4 eV from measured ones on average, and anion vacancies' 0.6 eV; formation energies were 0.5 eV off for Schottky and Frenkel pairs, nearly all in halides, and a like calculation of neutral oxygen vacancies was 0.8 eV off."}}, "run_times": {"this_property": ["Our DFT code, r²SCAN single point (68 atoms, 3×3×3 k-mesh): 26 s on 16 vCPUs (AMD EPYC).", "Our DFT code, HSE06 single point with band energies (68 atoms, 4 k-points, bands at 2 k-points): 5.6 min on 32 vCPUs (AMD EPYC).", "Our DFT code, r²SCAN single point with band energies (68 atoms, 3×3×3 k-mesh, bands at 4 k-points): 28 s on 16 vCPUs (AMD EPYC).", "Our DFT code, r²SCAN DFPT Γ-point phonons, permittivity and Born charges with their ground state (68 atoms, 3×3×3 k-mesh, further k-points of its own for the field's response): 20 min on 16 vCPUs (AMD EPYC).", "pydefect, finite-size charge corrections, 41 runs: 2 to 4 s each on 4 vCPUs, summing to 1.7 min.", "Its runs, timed or not, include those on the perfect crystal, and any on an element, but not those behind its hull of competing phases."]}}